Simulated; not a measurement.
{"formula": "La2Rh2Ir5", "space_group": "R-3m", "property": "optical response and colour of a metal", "method": {"name": "r²SCAN", "program": "dft", "known_error": "In our tests on 21 metals, its reflectance near 633 nm missed the measured one by 4 percentage points in the median, but by 19 to 28 in copper, TiN and AuAl₂, and in an earlier test by 38 in VN."}, "notes": ["The spectrum is that of independent particles, without local fields or spin–orbit coupling. The free electrons' damping isn't calculated, but taken as 0.1 eV. The transitions between bands are smeared by 0.1 eV, and their lifetimes, which would smooth peaks and dips, are left out.", "A reflectance is a flat surface's at normal incidence, and the colour is that of its mirror reflection in daylight. They and ε are means over polarisations. The film is free-standing and has that mean ε, and the sunlight is AM1.5G. The sphere is far smaller than the wavelength, and a value for a range is a mean over photon energy.", "r²SCAN misplaces the f levels of La, so the transitions from or to them are unreliable.", "The lowest plasmon is taken as the first energy at which ε₁ rises through zero with an ε₂ under 2, or under 5 if that zero is sharp."], "structure": {"cell": {"a": 5.339, "c": 39.585}, "sites": [["La", "6c", 0, 0, 0.3526], ["La", "6c", 0, 0, 0.4497], ["Rh", "6c", 0, 0, 0.1117], ["Rh", "6c", 0, 0, 0.2219], ["Ir", "3a", 0, 0, 0], ["Ir", "9d", 0.5, 0, 0.5], ["Ir", "18h", 0.1662, 0.8338, 0.9421]], "relaxed_in": "r²SCAN", "starting_structure": "a guess, made by putting other elements into another crystal's structure, and relaxing or resizing it with learned potentials"}, "values": {"unscreened_plasma_energy_of_free_electrons_eV": 3.27, "least_unscreened_plasma_energy_over_polarisations_eV": 2.47, "polarisation_of_plasmon_and_onset": "across c", "lowest_plasmon_eV": null, "interband_onset_eV": null, "reflectance_percent": {"450 nm": 59, "550 nm": 65, "633 nm": 67, "650 nm": 67}, "permittivity_at_633_nm": {"ε1": -9.9, "ε2": 34}, "interband_ε2": {"0.5 eV": 119, "0.75 eV": 62, "1 eV": 48, "1.25 eV": 42, "1.5 eV": 45, "2 eV": 32, "3 eV": 17, "5 eV": 8.5}, "plasmonic_quality_−ε1/ε2_at_633_nm": 0.29, "colour_CIELAB": {"L*": 85, "a*": -1, "b*": 4, "C*": 5}, "sunlight_absorbed_by_an_opaque_piece_percent": 34, "daylight_through_a_10_nm_film_percent": 15, "width_of_hyperbolic_range_eV": 0.0, "absorption_of_a_small_sphere_in_water_um2_per_um3": {"400 to 700 nm": 11, "700 to 1350 nm": 3.3}, "mean_interband_ε2_from_800_to_2500_nm": 56}, "ground_state": {"method": "r²SCAN", "program": "dft", "energy_above_hull_meV_per_atom": 0, "magnetic_order": "none"}, "notes_on_the_results": {"notes": ["The free electrons' plasma energy is 3.27 eV (3.6 across c and 2.5 along c). The plasmon is given for light polarised across c, where the crystal conducts best. That polarisation's ε₁ first rises through zero at 1.31 eV, but with an ε₂ of 39 that is too damped to count as a plasmon. That polarisation has no plasmon up to 24 eV.", "For light polarised across c, the ε₂ of the transitions between bands is already over 1 at 0.3 eV, the lowest energy that is looked at, so no onset is given.", "At 633 nm, by axis, ε is −4.5 + 32i across c and −21 + 37i along c. Depending on the polarisation, it reflects 64% across c and 74% along c, a contrast of 10 points.", "The absorption of a small sphere of it in water has no strong, clear peak between 0.5 and 5 eV, but rises to 63 μm² per μm³ by 5 eV. The sphere's plasmon needs ε₁ near −3.5 and a small ε₂.", "From 1.20 eV to 1.30 eV, ε₁ is negative for one polarisation and positive for another, and that is the widest of several such stretches. But to count as hyperbolic it has to be larger in size than ε₂ in both, and no such range is 0.05 eV wide. Within that stretch it comes nearest at 1.23 eV, where ε is −2.6 + 40i across c and 2.6 + 46i along c."]}, "run_times": {"this_property": ["r²SCAN single point with independent-particle optics (18 atoms, 242 k-points, 121-point k-mesh for the optics, 356 bands, k·p interpolation between the k-points): 1.9 min on 16 vCPUs (Intel Xeon)."]}}